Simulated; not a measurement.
{"formula": "Rh2ZrIn", "space_group": "Fm-3m", "property": "plasma frequency and Fermi velocity", "method": {"name": "r²SCAN", "program": "The DFT code and BoltzTraP2 26.3.1", "known_error": "In our tests on 28 metals, its plasma frequencies missed the measured ones by 13% in the median and were mostly too high, most of all in the magnets Fe and FeSn, at 1.7 and 2.6 times the measured."}, "notes": ["BoltzTraP2 interpolated the bands from 104 irreducible k-points. The sums over the Fermi surface are at 300 K, without spin–orbit coupling. The plasma frequency is Drude's, unscreened. All electrons are taken to have one mean free path λ, which isn't calculated. Correlations that make electrons heavier are left out.", "These are the figures of the magnetic order that is given, and can change much with that order."], "caution": "The crystal's structure or ground state is in some doubt; see the notes after the results.", "values": {"plasma_frequency_eV": 4.38, "rms_fermi_velocity_1e5_m_per_s": 4.21, "resistivity_times_mean_free_path_1e-16_ohm_m2": 11.6, "spin_polarisation_of_current_percent": 23}, "structure": {"cell": {"a": 6.471}, "sites": [["Rh", "8c", 0.25, 0.25, 0.25], ["Zr", "4a", 0, 0, 0], ["In", "4b", 0.5, 0.5, 0.5]], "relaxed_in": "r²SCAN", "starting_structure": "a calculated one from the Open Quantum Materials Database"}, "ground_state": {"method": "r²SCAN", "program": "dft", "energy_above_hull_meV_per_atom": 25, "magnetic_order": "ferromagnetic", "kind_of_order_is_decided_in_this_method": false}, "notes_on_the_results": {"notes": ["The mean plasma frequency is 3.44 eV for the majority spin and 2.71 eV for the minority spin, which add in squares. In these sums the two spins have 0.40 and 0.30 states per eV and atom, with root-mean-square velocities of 4.38 and 3.97 × 10⁵ m/s. With one relaxation time, the current's spin polarisation is 23%, in favour of the majority spin.", "The remaining notes are on the crystal's structure and ground state.", "The crystal lies 25 meV per atom above another structure of this formula, one from OQMD in space group I4/mmm.", "The magnetic order is undecided, since the lowest states are too close to rank with confidence. DFT often gives a metal weak moments that the real one lacks, so this one's may not be real."]}, "run_times": {"this_property": ["r²SCAN single point with band energies, 2 runs (4 atoms, 15×15×15 k-mesh, spin-polarised): 14 s (bands at 47 k-points) and 18 s (bands at 104 k-points) on 4 vCPUs.", "r²SCAN single point with band energies (4 atoms, 15×15×15 k-mesh, bands at 320 k-points, spin-polarised): 11 s on 16 vCPUs (AMD EPYC).", "BoltzTraP2, band interpolation and Boltzmann transport, 2 runs (4 atoms, 7 bands): 9 s (104 irreducible k-points) and 13 s (47 irreducible k-points) on 4 vCPUs (Intel Xeon).", "Together these used 6.5 vCPU-minutes."]}}